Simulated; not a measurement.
{"formula": "CdC5ONH5Cl2", "space_group": "C2/c", "property": "large polarons", "method": {"name": "r²SCAN+rVV10, by Fröhlich's model and Feynman's solution of it, from the band masses, the Born charges and the vibrations at Γ, with the response to a field in r²SCAN", "program": "dft", "known_error": "In our tests on six simple semiconductors and halides, the electrons' coupling lay within 20% of the value that follows from measurements in five (listed by Devreese, arXiv:cond-mat/0004497) and was half of it in CuCl (whose measured phonon we took from memory), and holes, edges of d or f bands and compounds of Pb, Bi or Po weren't tested."}, "notes": ["Masses are in electron masses, at the polar phonons' energy from each band edge, and α is the Fröhlich coupling. The model leaves out short-range forces, which can trap a carrier whatever its α.", "Here k is in the reciprocal vectors of the cell that is given.", "The remaining notes are on the crystal's structure and ground state.", "The gap in r²SCAN+rVV10 is typically 20 to 30% too narrow, by our tests."], "caution": "Some of these results are doubtful; see the notes after them.", "structure": {"cell": {"a": 9.147, "b": 15.418, "c": 6.68, "beta": 127.26}, "sites": [["N", "4e", 0, 0.3679, 0.25], ["H", "4e", 0, 0.4339, 0.25], ["H", "8f", 0.0885, 0.2031, 0.6323], ["H", "8f", 0.0882, 0.3651, 0.6174], ["Cd", "4a", 0, 0, 0], ["C", "4e", 0, 0.1887, 0.25], ["C", "8f", 0.0478, 0.2367, 0.4633], ["C", "8f", 0.0486, 0.3252, 0.4585], ["O", "4e", 0, 0.105, 0.25], ["Cl", "8f", 0.2453, 0.0612, 0.9562]], "relaxed_in": "r²SCAN+rVV10", "starting_structure": "a measured one from the Crystallography Open Database"}, "values": {"electron_frohlich_coupling": 8.73, "electron_polaron_binding_meV": null, "electron_polaron_mass_m_e": null, "hole_frohlich_coupling": 7.04, "hole_polaron_binding_meV": null, "hole_polaron_mass_m_e": null, "mean_longitudinal_polar_phonon_meV": 27}, "ground_state": {"method": "r²SCAN+rVV10", "program": "dft", "energy_above_hull_meV_per_atom": 171, "magnetic_order": "none"}, "notes_on_the_results": {"notes": ["ε∞ is 2.98 and ε₀ is 5.88, and 1/ε∞ − 1/ε₀, as a mean over directions, is 0.166. The longitudinal polar modes that screen most lie between 13 and 92 meV. One mean stands for them only roughly.", "Electrons, at a point near k = (0.56, 0.17, −0.56): the conductivity mass is 3.9, and α uses ⟨√m⟩² = 5.5. Summed over the polar modes, α is 8.73, and with a mean phonon of 28 meV the length √(ħ/2mω) is 5.0 Å. The polaron is bound by 303 meV, and its mass is 1400. With the band's anisotropy, the coupling is taken to add to the polaron's mass as α = 12.61 would in a round band. By direction and band, the masses run from about 1.9 to 53 or more, so one mass stands for them only roughly. The polaron's binding and mass count as no value, since so strongly coupled a carrier may well trap itself and hop, which a large polaron's model doesn't describe.", "Holes, at the zone-boundary point k = (0, 1, 0): the conductivity mass is 2.8, and α uses ⟨√m⟩² = 3.5. Summed over the polar modes, α is 7.04, and with a mean phonon of 27 meV the length √(ħ/2mω) is 6.4 Å. The polaron is bound by 221 meV, and its mass is 260. With the band's anisotropy, the coupling is taken to add to the polaron's mass as α = 9.70 would in a round band. By direction and band, the masses run from about 1.3 to 8.4 or more, so one mass stands for them only roughly. The polaron's binding and mass count as no value, since so strongly coupled a carrier may well trap itself and hop, which a large polaron's model doesn't describe."]}, "run_times": {"this_property": ["r²SCAN+rVV10 finite-difference Γ-point phonons with their ground state (30 atoms, 36 k-points): 5.7 min on 16 vCPUs (AMD EPYC).", "r²SCAN DFPT permittivity and Born charges with their ground state (30 atoms, 36 k-points, further k-points of its own for the field's response): 17 s on 16 vCPUs (AMD EPYC).", "r²SCAN+rVV10 single point with band energies, 3 runs (30 atoms, 36 k-points): from 4 s (bands at 1 k-point) to 21 s (bands at 393 k-points) on 16 vCPUs (AMD EPYC), summing to 40 s.", "Together these used 1.8 vCPU-hours."]}}